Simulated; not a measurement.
{"formula": "Cs2RbVCl6", "space_group": "Fm-3m", "property": "Bader charges", "method": {"name": "r²SCAN+U+rVV10 (U = 1 eV on V), with Bader's analysis of the density", "program": "our DFT code", "known_error": "In our tests on over 100 crystals, our DFT code's and VASP's mean charges of an element differed by 0.01 e in the median, and by about 0.3 e at most, in perchlorates, where our DFT code's match a calculation with all the electrons."}, "notes": ["A Bader charge is not an oxidation state: in a salt it's usually smaller, and in an alloy it also counts how the atoms share the space.", "Our own script averages the atoms' charges, and gives any maximum of the density on a bond between two like atoms of a non-metal or metalloid to those atoms.", "The remaining notes are on the crystal's structure and ground state.", "In our tests on five chlorides and bromides, the gap in r²SCAN with a U was up to 1.5 eV too narrow.", "r²SCAN+U+rVV10 can choose the wrong magnetic order, or give one to a crystal that really has none."], "caution": "The crystal's structure or ground state is in some doubt; see the notes after the results.", "values": {"mean_charges_e": {"Cs": 0.89, "Rb": 0.84, "V": 1.8, "Cl": -0.74}, "mean_basin_volumes_Å3": {"Cs": 41.1, "Rb": 24.8, "V": 9.2, "Cl": 33.5}}, "structure": {"cell": {"a": 10.834}, "sites": [["Cs", "8c", 0.25, 0.25, 0.25], ["Rb", "4a", 0, 0, 0], ["V", "4b", 0.5, 0.5, 0.5], ["Cl", "24e", 0.28, 0, 0]], "relaxed_in": "r²SCAN+U+rVV10 (U = 1 eV on V)", "starting_structure": "a calculated one from the Alexandria database"}, "ground_state": {"method": "r²SCAN+U+rVV10", "program": "our DFT code", "energy_above_hull_meV_per_atom": 15, "magnetic_order": "ferromagnetic", "kind_of_order_is_decided_in_this_method": false}, "notes_on_the_results": {"notes": ["The remaining notes are on the crystal's structure and ground state.", "The magnetic order is undecided, since the lowest states are too close to rank with confidence. The spins lie 7.7 Å or more apart and hardly couple, so they would be paramagnetic at all but the lowest temperatures.", "The gap depends on the order: in r²SCAN+U+rVV10 and on the same k-points, another state, with opposed spins and no net moment, has a gap that is 0.07 eV wider."]}, "run_times": {"this_property": ["Our DFT code, r²SCAN+U+rVV10 single point with Bader charges (10 atoms, 128 k-points, spin-polarised): 72 s on 4 vCPUs (Intel Xeon)."]}}